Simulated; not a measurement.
{"material": "amorphous SiO₂/largely crystalline HfO₂ with an oxide layer of 50% Be and 50% V, at 10.9×10¹⁴ cations/cm²", "family": "thinner and thicker dipole layers between amorphous silica and largely crystalline hafnia", "design": {"dopant": "V", "codopant": "Be", "share": 50, "cations": 12}, "added_cations_1e14_per_cm2": {"Be": 5.44, "V": 5.44}, "method": "Learned potentials made this structure. NEP89 quenched the two films, and PET-MAD relaxed them, and then, with every mass set to 25 u, melted the middle of the stack at 5000 K, held it at 3200 K for 4.5 ps, cooled it to 1400 K in 9 ps and then to 100 K, and relaxed it. r²SCAN at 500 eV (PAW, Γ point, dipole correction) then relaxed it for up to 12 steps, towards 0.12 eV/Å. Atoms tagged 0 stayed where the potentials put them, and those tagged 2 moved as one body. The undoped stacks' and crystalline oxides' values were calculated beforehand in the DFT code, with the same PAW files. A threshold shift is the vacuum step of a blank, which is the same stack with a layer of HfO₂, less this stack's. The blank's layer has as many cations as this one. What HSE06 adds to the blank is taken from a blank with eight. No cell was tested for whether bonds still join the silica to the hafnia.", "check_against_measurements": "At this dose the method failed its check. With La, Al and Y, mean shifts from the blank were 0.37 V off, where predicting no shift gives 0.29, though the three came out in the measured order. From the stack with no layer, which wasn't the check's zero, they were 0.20 V off. The measured values were interpolated or scaled from other doses, and the other elements and quantities are unchecked at this one. No measured shift was compared for Be. No measured shift was compared for V.", "limits": "There is no silicon channel, gate metal or fixed charge, and the layer was put at the interface by hand. The potentials have no explicit long-range electrostatics. PET-MAD's energies favour large dipoles more than r²SCAN's do, so it probably exaggerates differences between layers. The slab's free faces can set its gap. The melt's height is fixed by an assumed volume for each oxide, which the added thickness mostly repeats.", "note": "This is one small glass. Its step scatters from glass to glass by 0.6 to 1.2 V, depending on the layer, so only the mean of many is a prediction. A state's shares are as the DFT code divides it among the atoms, and another division would give other shares.", "zero_of_the_shifts": "The blank only adds HfO₂ to HfO₂, which should shift nothing, yet its vacuum step lies 0.41 ± 0.05 V from that of the stack with no layer, for an unknown cause. So the zero of these shifts is unsure by about that much, and those from the blank were mostly more negative than the measured ones. This layer's mean shift is negative from the blank and positive from the stack with no layer, so the calculation doesn't show which way it moves a threshold.", "threshold_shift_of_all_cells_V": {"mean": -0.042, "standard_error": 0.078, "cells": 124, "mean_from_the_stack_with_no_layer": 0.357}, "r2SCAN": {"vacuum_step_hafnia_less_silica_eV": -1.31, "slab_gap_eV": 1.691, "highest_filled_state_shares": {"O": 0.93, "Si": 0.0, "Hf": 0.03, "Be": 0.03, "V": 0.01}, "lowest_empty_state_shares": {"O": 0.24, "Si": 0.0, "Hf": 0.03, "Be": 0.0, "V": 0.73}, "threshold_shift_V": -0.445, "largest_force_left_eV_per_angstrom": 0.067, "dopants": {"Be": {"effective_coordination_number": 3.3, "oxygen_bond_angstrom": 1.57, "share_of_its_oxygens_on_Si": 0.25, "share_of_its_oxygens_on_Hf": 0.44}, "V": {"effective_coordination_number": 4.12, "oxygen_bond_angstrom": 1.748, "share_of_its_oxygens_on_Si": 0.19, "share_of_its_oxygens_on_Hf": 0.62}}, "Si_O_Si_bridges": 44, "oxygens_on_one_Si": 8, "O_O_bonds": 0}, "structure_from_the_learned_potentials": {"cell_angstrom": [10.5, 10.5, 30.0], "elements": "O Si O Si O O O O O O Si O Si O O O O Si O Si O O O Si O O Si O O O O Si Si Si O O Si O Si O O O O O O O Si Si Si O Si O Si Si O Si O O O O Si O Si Si O O O O O O Si O O Hf O O Hf Hf Hf Hf O Hf O O Hf O Hf Hf Hf Hf O Hf O O O Hf O O Hf Hf O O O O O O O O O O O Hf Hf O O O O O Hf O Hf Hf O Hf Hf O O O Hf O O O O O O O Hf O O O O O O O O O Be O V V O O O O Be O V Be O O O V O O O O O O O Be V O O O V Be Be", "tags": "011100111010010010100100011001100000111000110001110100000111101111111011211212222112122221111221122112222122121211212221211211122221121111121211111111111111111111111111111111111", "positions_angstrom": [[3.092, 1.121, 7.722], [10.285, 9.967, 9.971], [5.4, 5.787, 9.772], [6.284, 8.538, 11.13], [2.183, 6.984, 5.931], [3.866, 6.94, 7.972], [2.055, 2.024, 9.912], [9.724, 8.665, 9.144], [10.248, 4.644, 12.586], [9.058, 6.115, 8.64], [3.089, 1.714, 11.176], [5.565, 9.463, 7.564], [1.804, 0.98, 8.688], [0.168, 6.861, 10.746], [3.583, 2.873, 5.908], [0.832, 9.074, 6.57], [9.231, 3.166, 10.737], [8.568, 6.41, 7.13], [1.365, 10.122, 9.531], [7.041, 9.083, 8.125], [3.903, 4.361, 8.205], [10.473, 9.404, 11.526], [1.005, 6.893, 8.243], [4.42, 4.039, 6.691], [9.868, 6.897, 6.24], [6.82, 7.024, 11.544], [6.59, 0.347, 13.316], [9.535, 0.22, 5.561], [8.294, 2.97, 8.191], [8.132, 3.198, 13.223], [3.319, 0.159, 11.38], [8.001, 0.454, 6.094], [0.483, 0.132, 6.296], [3.167, 1.306, 6.117], [6.786, 10.088, 5.356], [8.024, 4.979, 6.507], [2.986, 6.332, 11.821], [6.302, 4.246, 11.637], [5.959, 2.671, 11.321], [7.524, 7.674, 7.372], [7.779, 2.079, 5.916], [0.487, 0.898, 7.743], [7.007, 8.968, 9.728], [9.728, 0.376, 16.47], [7.997, 10.326, 7.623], [5.934, 3.531, 6.898], [3.774, 6.914, 6.327], [8.472, 2.21, 9.663], [0.553, 5.687, 13.496], [2.52, 2.287, 12.606], [7.532, 3.424, 6.839], [4.42, 2.584, 10.827], [3.947, 5.738, 9.078], [5.308, 9.598, 5.967], [4.627, 8.132, 5.616], [0.841, 7.464, 6.719], [4.285, 0.281, 5.549], [9.313, 0.773, 9.846], [4.702, 8.459, 10.938], [10.383, 1.968, 12.851], [9.47, 3.255, 12.346], [4.343, 5.45, 5.863], [10.218, 7.097, 9.228], [5.809, 5.764, 11.344], [6.941, 2.052, 10.178], [4.499, 6.08, 12.282], [2.086, 5.605, 12.949], [2.842, 5.83, 10.276], [8.002, 0.572, 14.126], [1.712, 0.873, 5.485], [0.604, 7.962, 11.868], [6.083, 1.683, 12.586], [3.751, 3.115, 22.637], [6.572, 8.382, 19.087], [7.999, 6.787, 19.132], [8.952, 8.362, 24.592], [1.437, 8.095, 19.067], [10.249, 3.11, 24.22], [2.337, 8.363, 23.119], [5.001, 3.111, 24.221], [6.472, 10.111, 22.829], [6.54, 1.206, 18.919], [5.234, 7.036, 19.96], [9.001, 6.61, 22.634], [9.05, 9.96, 20.554], [8.951, 1.364, 24.591], [10.248, 6.61, 24.219], [10.25, 10.11, 24.22], [7.586, 1.361, 23.116], [1.264, 4.574, 18.876], [2.84, 8.269, 20.913], [3.939, 2.995, 20.585], [0.226, 5.432, 15.07], [9.001, 10.11, 22.634], [3.703, 8.364, 24.595], [4.016, 3.65, 16.988], [8.805, 6.596, 16.651], [3.702, 4.867, 24.596], [2.336, 4.864, 23.12], [6.512, 5.138, 19.228], [3.055, 3.422, 18.847], [0.893, 4.861, 24.642], [3.702, 1.364, 24.594], [8.952, 4.862, 24.592], [1.224, 6.613, 22.831], [8.289, 3.44, 16.018], [9.002, 3.111, 22.633], [6.145, 8.36, 24.64], [10.327, 4.785, 20.589], [6.474, 3.11, 22.831], [5.352, 4.853, 17.699], [5.0, 10.11, 24.221], [1.816, 10.219, 16.636], [7.798, 8.399, 21.029], [6.144, 1.36, 24.642], [5.824, 3.95, 15.011], [1.223, 3.111, 22.832], [1.223, 10.113, 22.832], [7.587, 4.861, 23.116], [8.139, 1.327, 20.905], [2.336, 1.362, 23.12], [9.367, 6.535, 20.598], [0.358, 2.676, 19.66], [7.586, 8.361, 23.117], [3.657, 10.241, 20.404], [2.604, 1.398, 21.009], [6.429, 7.771, 17.306], [3.751, 10.112, 22.636], [5.0, 6.61, 24.22], [6.472, 6.61, 22.829], [3.752, 6.614, 22.636], [4.92, 4.833, 20.612], [8.48, 4.592, 18.493], [0.894, 8.361, 24.644], [3.827, 10.103, 16.467], [5.09, 1.39, 20.472], [8.816, 3.294, 20.323], [0.06, 3.821, 17.348], [7.806, 4.985, 21.034], [0.894, 1.36, 24.644], [1.091, 8.512, 17.158], [6.144, 4.86, 24.642], [5.258, 9.877, 19.225], [2.49, 9.846, 18.822], [2.691, 6.416, 19.161], [5.021, 1.874, 17.672], [3.453, 9.189, 11.297], [6.827, 0.614, 16.754], [7.444, 4.041, 14.682], [8.224, 0.018, 15.799], [1.421, 1.506, 17.415], [1.255, 3.082, 14.92], [0.088, 6.391, 18.726], [6.711, 9.603, 12.29], [7.666, 7.606, 16.458], [8.03, 5.632, 14.459], [10.49, 1.587, 18.364], [0.965, 4.266, 16.06], [8.08, 8.88, 15.646], [3.928, 2.081, 15.504], [5.51, 0.113, 14.522], [3.733, 6.326, 20.607], [0.153, 7.274, 13.252], [10.457, 0.134, 19.215], [1.543, 0.364, 14.664], [10.435, 8.331, 20.477], [6.742, 3.144, 19.582], [2.32, 7.946, 11.805], [2.559, 4.875, 21.025], [8.952, 3.533, 17.42], [1.334, 1.86, 13.828], [8.743, 2.121, 18.348], [2.297, 4.684, 16.833], [7.826, 10.008, 18.968], [4.908, 0.826, 16.042], [9.233, 5.912, 15.398], [9.068, 6.084, 18.047]]}, "structure_after_r2SCAN": {"cell_angstrom": [10.5, 10.5, 30.0], "elements": "O Si O Si O O O O O O Si O Si O O O O Si O Si O O O Si O O Si O O O O Si Si Si O O Si O Si O O O O O O O Si Si Si O Si O Si Si O Si O O O O Si O Si Si O O O O O O Si O O Hf O O Hf Hf Hf Hf O Hf O O Hf O Hf Hf Hf Hf O Hf O O O Hf O O Hf Hf O O O O O O O O O O O Hf Hf O O O O O Hf O Hf Hf O Hf Hf O O O Hf O O O O O O O Hf O O O O O O O O O Be O V V O O O O Be O V Be O O O V O O O O O O O Be V O O O V Be Be", "tags": "011100111010010010100100011001100000111000110001110100000111101111111011211212222112122221111221122112222122121211212221211211122221121111121211111111111111111111111111111111111", "positions_angstrom": [[3.092, 1.121, 7.722], [10.295, 9.973, 9.961], [5.405, 5.821, 9.76], [6.338, 8.56, 11.142], [2.183, 6.984, 5.931], [3.866, 6.94, 7.972], [2.038, 2.05, 9.887], [9.729, 8.674, 9.135], [10.26, 4.695, 12.509], [9.058, 6.115, 8.64], [3.1, 1.751, 11.123], [5.565, 9.463, 7.564], [1.804, 0.98, 8.688], [0.183, 6.884, 10.736], [3.583, 2.873, 5.908], [0.832, 9.074, 6.57], [9.221, 3.194, 10.705], [8.568, 6.41, 7.13], [1.377, 10.12, 9.522], [7.041, 9.083, 8.125], [3.903, 4.361, 8.205], [10.484, 9.424, 11.519], [1.005, 6.893, 8.243], [4.42, 4.039, 6.691], [9.868, 6.897, 6.24], [6.848, 7.033, 11.542], [6.688, 0.388, 13.259], [9.535, 0.22, 5.561], [8.294, 2.97, 8.191], [8.143, 3.277, 13.187], [3.279, 0.199, 11.377], [8.001, 0.454, 6.094], [0.483, 0.132, 6.296], [3.167, 1.306, 6.117], [6.786, 10.088, 5.356], [8.024, 4.979, 6.507], [3.009, 6.36, 11.806], [6.297, 4.256, 11.602], [5.967, 2.68, 11.271], [7.524, 7.674, 7.372], [7.779, 2.079, 5.916], [0.487, 0.898, 7.743], [7.024, 8.962, 9.72], [9.973, 0.696, 16.332], [7.997, 10.326, 7.623], [5.934, 3.531, 6.898], [3.774, 6.914, 6.327], [8.482, 2.209, 9.648], [0.581, 5.71, 13.435], [2.557, 2.406, 12.524], [7.532, 3.424, 6.839], [4.444, 2.58, 10.744], [3.947, 5.738, 9.078], [5.308, 9.598, 5.967], [4.627, 8.132, 5.616], [0.841, 7.464, 6.719], [4.285, 0.281, 5.549], [9.332, 0.783, 9.838], [4.752, 8.535, 11.013], [10.405, 2.019, 12.787], [9.485, 3.3, 12.302], [4.343, 5.45, 5.863], [10.217, 7.104, 9.221], [5.827, 5.785, 11.325], [6.953, 2.04, 10.15], [4.521, 6.105, 12.266], [2.117, 5.62, 12.925], [2.851, 5.832, 10.275], [8.115, 0.703, 14.012], [1.712, 0.873, 5.485], [0.628, 7.988, 11.846], [6.102, 1.706, 12.547], [3.932, 3.212, 22.449], [6.719, 8.502, 18.876], [8.124, 6.9, 18.941], [9.132, 8.459, 24.403], [1.573, 8.165, 18.867], [10.429, 3.207, 24.032], [2.518, 8.46, 22.931], [5.181, 3.208, 24.033], [6.653, 10.208, 22.641], [6.732, 1.32, 18.756], [5.375, 7.137, 19.738], [9.182, 6.707, 22.446], [9.218, 10.06, 20.367], [9.132, 1.461, 24.403], [10.429, 6.707, 24.031], [10.43, 10.207, 24.032], [7.766, 1.458, 22.928], [1.458, 4.658, 18.737], [3.021, 8.312, 20.732], [4.152, 3.09, 20.394], [0.249, 5.417, 14.992], [9.181, 10.207, 22.446], [3.883, 8.461, 24.407], [4.221, 3.78, 16.744], [8.928, 6.707, 16.494], [3.883, 4.964, 24.408], [2.517, 4.961, 22.932], [6.653, 5.252, 19.086], [3.254, 3.538, 18.673], [1.073, 4.958, 24.454], [3.883, 1.461, 24.406], [9.133, 4.96, 24.404], [1.404, 6.71, 22.643], [8.36, 3.565, 15.922], [9.183, 3.208, 22.445], [6.326, 8.457, 24.452], [10.492, 4.891, 20.431], [6.654, 3.207, 22.643], [5.481, 5.0, 17.571], [5.18, 10.207, 24.033], [1.913, 10.327, 16.494], [7.967, 8.502, 20.841], [6.325, 1.458, 24.454], [5.811, 4.011, 15.039], [1.404, 3.208, 22.644], [1.404, 10.21, 22.643], [7.767, 4.958, 22.928], [8.287, 1.424, 20.734], [2.516, 1.459, 22.932], [9.512, 6.635, 20.408], [0.529, 2.777, 19.522], [7.766, 8.458, 22.928], [3.815, 10.345, 20.216], [2.79, 1.507, 20.816], [6.62, 8.026, 17.059], [3.932, 10.209, 22.448], [5.18, 6.707, 24.032], [6.653, 6.708, 22.641], [3.932, 6.711, 22.448], [5.066, 4.966, 20.477], [8.635, 4.7, 18.347], [1.075, 8.458, 24.456], [3.925, 10.178, 16.372], [5.265, 1.47, 20.291], [8.984, 3.394, 20.155], [0.202, 3.828, 17.231], [7.972, 5.097, 20.857], [1.075, 1.457, 24.456], [1.166, 8.625, 16.993], [6.325, 4.957, 24.454], [5.402, 9.987, 19.024], [2.609, 9.919, 18.679], [2.858, 6.511, 18.939], [5.216, 1.999, 17.472], [3.479, 9.234, 11.324], [7.043, 0.722, 16.599], [7.444, 4.118, 14.629], [8.462, 0.217, 15.681], [1.668, 1.621, 17.334], [1.33, 3.102, 14.842], [0.231, 6.466, 18.541], [6.859, 9.634, 12.254], [7.89, 7.809, 16.29], [8.012, 5.697, 14.377], [10.678, 1.729, 18.176], [1.083, 4.292, 15.951], [8.463, 9.073, 15.562], [4.032, 2.099, 15.334], [5.635, 0.094, 14.458], [3.871, 6.453, 20.418], [0.186, 7.3, 13.232], [10.605, 0.269, 19.017], [1.661, 0.402, 14.502], [10.589, 8.432, 20.281], [6.854, 3.259, 19.438], [2.344, 7.968, 11.783], [2.708, 5.008, 20.817], [9.084, 3.609, 17.311], [1.387, 1.911, 13.726], [8.869, 2.235, 18.235], [2.442, 4.738, 16.645], [7.993, 10.111, 18.797], [5.012, 0.889, 15.929], [9.271, 5.924, 15.288], [9.2, 6.179, 17.884]]}, "run_times": ["melt and quench of 2 cells with the learned potential PET-MAD, 64 runs (177 atoms): 2,160 to 5,797 s each on 4 vCPUs (AMD EPYC, Intel Xeon).", "r²SCAN relaxation, 128 runs (177 atoms): 133 to 955 s each on 16 vCPUs (AMD EPYC, Intel Xeon).", "HSE06 single point, 4 runs (177 atoms): 702 to 1,275 s each on 16 vCPUs (AMD EPYC, Intel Xeon)."]}